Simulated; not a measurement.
{"formula": "V4SiTe4S4", "space_group": "F-43m", "property": "orbital make-up of the electronic states", "method": {"name": "r²SCAN, with Löwdin's projections of the states", "program": "our DFT code", "known_error": "In our tests on 61 crystals, our DFT code and VASP agreed within 0.05 eV on a centre and 1 point on a share nine times in ten, but another choice of orbitals often changes a share by 10 to 60% of itself, and typically moves a centre by 0.1 eV, or by 0.3 for an early metal's d and 0.7 for a metal's p."}, "notes": ["Our DFT code projects the states on free atoms' orbitals, made orthogonal by Löwdin's method, and our own script averages over energy, so counts and shares are approximate.", "A shell's centre is the mean energy of the middle 80% of its filled states, over all its element's atoms, and its marks are the means around their 10% and 90% points. Its count includes its share of the bonds, so a formally empty shell has one too.", "Energies are from the valence-band top, and states are counted down to −17 eV. A shell may have gaps between its marks, so its centre is a mean and needn't be a level. Weight in a distant band can pull a mark far out, and the centre too.", "The shares of the highest filled and the lowest empty state are means over any states that are degenerate with them. Those within 0.3 eV can differ, since a flatter band nearby can outweigh that state.", "The rest of the states lies in shells that aren't named, such as most elements' outer s, or in no orbital, as between the atoms. Most metals' empty p shells aren't projected on, so their neighbours' counts and shares take in part of that weight.", "These states are calculated without spin–orbit coupling, which would split Te 5p.", "The remaining notes are on the crystal's structure and ground state.", "r²SCAN can choose the wrong magnetic order, or give one to a crystal that really has none."], "caution": "The crystal's structure or ground state is in some doubt; see the notes after the results.", "values": {"filled_shells": {"V 3d": {"electrons_per_atom": 3.8, "centre_eV": -1.82, "lower_mark_eV": -5.0, "upper_mark_eV": -0.2}, "Si 3p": {"electrons_per_atom": 2.5, "centre_eV": null, "lower_mark_eV": null, "upper_mark_eV": -1.7}, "Te 5s": {"electrons_per_atom": 1.8, "centre_eV": -11.36, "lower_mark_eV": -12.7, "upper_mark_eV": -7.0}, "Te 5p": {"electrons_per_atom": 4.4, "centre_eV": -2.87, "lower_mark_eV": -5.9, "upper_mark_eV": -1.1}, "S 3p": {"electrons_per_atom": 4.5, "centre_eV": -3.42, "lower_mark_eV": -4.7, "upper_mark_eV": -1.7}}, "shares_within_0.3_eV_of_the_valence_band_top_percent": {"V 3d": 79, "S 3p": 10, "Te 5p": 7, "Si 3p": 1, "the rest": 3}, "shares_within_0.3_eV_of_the_conduction_band_bottom_percent": {"V 3d": 78, "S 3p": 15, "Te 5p": 3, "Si 3p": 1, "the rest": 3}, "shares_of_the_highest_filled_state_percent": {"V 3d": 75, "Te 5p": 12, "S 3p": 11, "the rest": 2}, "shares_of_the_lowest_empty_state_percent": {"V 3d": 77, "S 3p": 12, "Si 3p": 4, "Te 5p": 2, "the rest": 5}}, "structure": {"cell": {"a": 10.699}, "sites": [["V", "16e", 0.4022, 0.4022, 0.4022], ["Si", "4a", 0, 0, 0], ["Te", "16e", 0.1349, 0.1349, 0.1349], ["S", "16e", 0.6168, 0.6168, 0.6168]], "relaxed_in": "r²SCAN", "starting_structure": "a calculated one, made by putting other elements into a structure from the Materials Project or the Crystallography Open Database and relaxing it with the learned potential PET-OMat"}, "ground_state": {"method": "r²SCAN", "program": "our DFT code", "energy_above_hull_meV_per_atom": 69, "magnetic_order": "antiferromagnetic", "kind_of_order_is_decided_in_this_method": false}, "notes_on_the_results": {"notes": ["Part of Si 3p lies far down, among the s bands, which pull its lower mark down to −11.4 eV, and can pull its centre too, which comes out at −5.27 eV, so neither is given as a value.", "The remaining notes are on the crystal's structure and ground state.", "The magnetic order is undecided, since the states that were compared may fill their orbitals differently.", "In its magnetic order, a distortion strains the crystal by up to 1.0% and shifts atoms by up to 0.02 Å, which is averaged out in the structure that is given.", "Without a U, the gap in r²SCAN of a compound with moments on an open d shell can be several times too narrow."]}, "run_times": {"this_property": ["Our DFT code, r²SCAN single point with density of states (26 atoms, 48 k-points, 320-point k-mesh for the density of states, spin-polarised): 2.2 min on 16 vCPUs (AMD EPYC)."]}}